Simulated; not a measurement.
{"formula": "Mg3CdTe4", "space_group": "P-43m", "property": "a dopant's or impurity's charge states, levels and formation energy", "of": {"defect": "interstitial O"}, "series": ["Guests between the atoms in Mg3CdTe4 (P-43m)", "O between the atoms in different crystals"], "results": {"r²SCAN+rVV10": {"method": {"name": "r²SCAN+rVV10 supercell at one k-point, searched from several starting structures in PBEsol, corrected for its size, and set against HSE06's band edges, with the energies of the states that are stable or nearly so from a larger supercell of 96 atoms", "program": "VASP 6.6.1 for the supercells and the alignment of the band edges, and our DFT code for the host's permittivities, gap in HSE06 and competing phases, with our own scripts for the search, the relaxations and the size correction", "known_error": "As it's run here, against 10 measured levels of interstitials (all in Si or Ge), this method was 0.08 eV off on average, or 7% of the gap (18% at worst), where guessing mid-gap is 27% off. Any that it didn't find in the gap (2) count as at its edge. That passed our mark. The tests of the method as it's run here weren't blind: the calculation, and our rules for which values count, were refined after results on those cases had been seen, though nothing was fitted to them. Formation energies were checked only for 8 interstitial 3d metals in Si, and were 0.43 eV (16%) from measured ones on average, and mostly too low.", "formation_energies": "They are VASP's, all raised by 0.11 eV, which is our DFT code's difference from it on single points at a charge of −2, each with its own elements. That is because VASP's PAW files here are lighter."}, "values": {"host_band_gap_in_HSE06_eV": 2.75, "stable_charges": [1, 0, -2], "transition_levels": [{"charges": "+1/0", "above_valence_band_eV": 0.28, "below_conduction_band_eV": 2.48}, {"charges": "0/-2", "above_valence_band_eV": 1.32, "below_conduction_band_eV": 1.43}], "formation_energy_with_fermi_level_at_valence_band_top_eV": {"+1": 2.59, "0": 2.87, "-2": 5.52}, "formation_energy_with_fermi_level_in_mid_gap_eV": 2.76, "growth_for_these_energies": {"favours_the_defect": "most", "chemical_potentials_from_elements_at_0_K_eV": {"O": -4.09}, "in_equilibrium_with": ["solid MgTe₂ from the Materials Project", "solid MgTe from the Materials Project", "solid MgO from the Materials Project"]}, "unpaired_electrons": {"+1": 1, "0": 0, "-2": 0}}, "bader_charges": {"method": "Bader's partition of r²SCAN+rVV10's density in our DFT code, on VASP's structures and spins, in units of e. They are usually much smaller than formal charges.", "by_the_cell's_charge": {"+1": {"guest": -1.4, "nearest_neighbours": [{"element": "Mg", "count": 2, "mean_charge": 1.66, "in_the_perfect_crystal": 1.6}, {"element": "Te", "count": 1, "mean_charge": 0.25, "in_the_perfect_crystal": -1.36}]}, "0": {"guest": -1.41, "nearest_neighbours": [{"element": "Mg", "count": 2, "mean_charge": 1.66, "in_the_perfect_crystal": 1.6}, {"element": "Te", "count": 1, "mean_charge": -0.16, "in_the_perfect_crystal": -1.36}]}, "−2": {"guest": -1.67, "nearest_neighbours": [{"element": "Mg", "count": 3, "mean_charge": 1.65, "in_the_perfect_crystal": 1.6}]}}}, "second_code": {"method": "Our DFT code repeated the stable states in r²SCAN+rVV10 as single points on VASP's structures and spins, with its own PAW files and its own energies of the elements. It then searched each for a lower electronic state, with the spin free and the atoms held. The structures, the band edges, any change in a larger supercell and any hydrogen-like estimate are taken from the first calculation, so those aren't checked.", "levels_above_valence_band": {"(+1/0)": {"VASP_eV": 0.28, "dft_eV": 0.28, "difference_as_percent_of_the_gap": 0.1}, "(0/−2)": {"VASP_eV": 1.32, "dft_eV": 1.32, "difference_as_percent_of_the_gap": -0.1}}, "formation_energy_from_the_elements_in_mid_gap": {"VASP_eV": -1.44, "dft_eV": -1.33, "difference_as_percent": 7.8}, "search_by_charge": {"+1": "It found no state more than 0.05 eV lower.", "0": "It found no state more than 0.05 eV lower.", "−2": "It found no state more than 0.05 eV lower."}}, "g0w0": {"method": "Our DFT code ran G₀W₀ from r²SCAN, without spin–orbit coupling, on the host's own cell, with a k-mesh of 3×3×3, and on the defect's closed shells, with the supercell's 48 sites and one k-point. A closed shell's quasiparticle gives the level with the atoms held, and our own code corrects that for the cell's size, taking its charge as a point. VASP's energy of the relaxation that follows is added where an electron leaves, and subtracted where one arrives. A level that takes several electrons at once is the mean of its steps. These levels weren't converged in the cell's size or checked against measurements, and a d or f level can depend strongly on the functional from which G₀W₀ starts.", "host's_gap_eV": 3.29, "levels": {"(+1/0)": {"r²SCAN+rVV10's_level_as_percent_of_HSE06's_gap": 10, "G₀W₀'s_level_above_its_valence_band_eV": 0.31, "as_percent_of_its_gap": 9, "steps": [{"from_charge": 0, "to_charge": 1, "G₀W₀'s_level_with_the_atoms_held_eV": -0.01, "r²SCAN+rVV10's_relaxation_energy_eV": 0.26, "change_in_a_larger_supercell_eV": 0.06}]}}}}, "HSE06": {"method": {"name": "HSE06 supercell at one k-point, with the atoms relaxed from where r²SCAN+rVV10 left them after a search in PBEsol, and corrected for its size, with r²SCAN+rVV10's changes of energy in a larger supercell of 96 atoms", "program": "Our DFT code, after the semilocal runs in VASP 6.6.1, with our own scripts for the search, the relaxations and the size correction", "known_error": "As it's run here, against 9 measured levels of interstitials (all in Si or Ge), this method was 0.13 eV off on average, or 12% of the gap (28% at worst), where guessing mid-gap is 26% off. Any that it didn't find in the gap (2) count as at its edge. That missed our pass mark, since it lacked over a fifth of the levels. It gave no value for 1 more. The tests of the method as it's run here weren't blind: the calculation, and our rules for which values count, were refined after results on those cases had been seen, though nothing was fitted to them."}, "values": {"host_band_gap_eV": 2.75, "stable_charges": [1, 0, -2], "transition_levels": [{"charges": "+1/0", "above_valence_band_eV": 0.17, "below_conduction_band_eV": 2.59}, {"charges": "0/-2", "above_valence_band_eV": 1.4, "below_conduction_band_eV": 1.36}], "capture_of_a_carrier": {"charge_before": 1, "captures": "electron", "zero_phonon_line_eV": 2.59, "relaxation_energy_eV": 0.47, "mean_phonon_energy_meV": 36, "huang_rhys_factor": null, "classical_barrier_to_nonradiative_capture_eV": 2.39, "emission_peak_if_radiative_eV": 2.12, "emission_width_at_300_K_eV": 0.39}}}, "DD-RSH-CAM": {"method": {"name": "DD-RSH-CAM supercell at one k-point, with the atoms relaxed from where r²SCAN+rVV10 left them after a search in PBEsol, and corrected for its size, with r²SCAN+rVV10's changes of energy in a larger supercell of 96 atoms", "program": "Our DFT code, after the semilocal runs in VASP 6.6.1, with our own scripts for the search, the relaxations and the size correction", "known_error": "As it's run here, against 9 measured levels of interstitials (all in Si or Ge), this method was 0.23 eV off on average, or 20% of the gap (54% at worst), and mostly too high, where guessing mid-gap is 26% off. Any that it didn't find in the gap (2) count as at its edge. That missed our pass mark, since it lacked over a fifth of the levels. It gave no value for 1 more. The tests of the method as it's run here weren't blind: the calculation, and our rules for which values count, were refined after results on those cases had been seen, though nothing was fitted to them."}, "values": {"host_band_gap_eV": 3.36, "stable_charges": [1, 0, -2], "transition_levels": [{"charges": "+1/0", "above_valence_band_eV": 0.43, "below_conduction_band_eV": 2.93}, {"charges": "0/-2", "above_valence_band_eV": 1.67, "below_conduction_band_eV": 1.68}], "capture_of_a_carrier": {"charge_before": 1, "captures": "electron", "zero_phonon_line_eV": 2.93, "relaxation_energy_eV": 0.5, "mean_phonon_energy_meV": 41, "huang_rhys_factor": null, "classical_barrier_to_nonradiative_capture_eV": 2.95, "emission_peak_if_radiative_eV": 2.43, "emission_width_at_300_K_eV": 0.42}}}}, "agreement": "The functionals r²SCAN+rVV10, HSE06 and DD-RSH-CAM agree that this defect can turn positive (a donor level) or negative (an acceptor level), and that it is stable at a charge of +1, 0 and −2. A level counts here however deep it is, and needn't dope the crystal. Of the levels that can be compared, (+1/0) differs most: r²SCAN+rVV10, HSE06 and DD-RSH-CAM put it 10%, 6% and 13% of the way up their gaps, and differ by 7% of the gap. These results aren't independent: the hybrids start from r²SCAN+rVV10's structures and spins, or from each other's, and try no other charge, and r²SCAN+rVV10 takes HSE06's band edges.", "formation_energy_from_the_elements_in_mid_gap": {"about": "The guest comes from its element at 0 K, and any atom that it replaces returns to its own, so no compound limits their chemical potentials. The Fermi level is in the middle of HSE06's gap, and each method has its own lowest charge there. The elements have r²SCAN's structures and magnetic orders in each method, but for weak moments and moves worth under 0.05 eV, and any change that r²SCAN found in a larger supercell is added in each. Unless it's noted otherwise, the r²SCAN and rev-vdW-DF2 values are VASP's, shifted by our DFT code's difference from it on single points in r²SCAN. The HSE06 value comes from the same code and supercells as its levels, with no dispersion forces. The rev-vdW-DF2 value comes from single points in VASP on r²SCAN's structures and spins, at each charge within 0.5 eV of the lowest in r²SCAN. HSE06's and rev-vdW-DF2's formation energies haven't been checked against measurements. The charge in mid-gap is −2 in r²SCAN+rVV10, 0 in HSE06, −2 in rev-vdW-DF2.", "r²SCAN+rVV10": {"program": "VASP, shifted towards our DFT code", "charge": -2, "energy_eV": -1.33}, "HSE06": {"program": "our DFT code", "charge": 0, "energy_eV": -0.95, "by_charge_with_fermi_level_at_valence_band_top_eV": {"+1": -1.11, "0": -0.95, "−2": 1.84}}, "rev-vdW-DF2": {"program": "VASP, shifted towards our DFT code", "charge": -2, "energy_eV": -1.36}, "agreement": {"on_the_sign": "they agree", "spread_eV": 0.41, "spread_as_percent_of_the_mean_size": 34}}, "explaining_quantities": {"about": "These are for the first supercell, and the charges that came out stable, except those whose energy is only an estimate. Each functional relaxes from the last one's structure, and stops once it's predicted to gain under 8 meV more (16 in r²SCAN, after its first step), so distances may be a few hundredths of an Å off its own minimum, or still the last one's. One k-point can split bonds that should be equal, by as much as 6% for a soft centre in a narrow gap, and so a splitting of that size doesn't show a real distortion. A guest's move off its site may be false too. Orbitals are Kohn–Sham ones at the supercell's one k-point, which misses the band edges, and count from that functional's own valence-band top with no correction for the cell's charge, so they aren't transition levels. The nearest atoms needn't all be bonded.", "host_band_edges_on_r²SCAN+rVV10's_structure_with_the_mean_potentials_aligned": {"r²SCAN+rVV10": {"valence_band_top_eV": 0.0, "conduction_band_bottom_eV": 2.4}, "HSE06": {"valence_band_top_eV": -0.29, "conduction_band_bottom_eV": 2.46}}, "host_static_permittivity_in_r²SCAN_principal_values": [7.9, 7.9, 7.9], "r²SCAN+rVV10": {"moments_and_shares": "within VASP's atomic spheres", "by_charge": {"+1": {"nearest_atoms_Å": {"Mg": [1.97, 1.99], "Te": [1.99, 3.88]}, "largest_move_of_a_host_atom_Å": 0.97, "the_cell's_moment_μB": 1, "moment_on_the_guest_μB": 0.06, "highest_filled_orbital": {"eV": -0.25, "percent_on_the_guest": 4}, "lowest_empty_orbital": {"eV": 0.17, "percent_on_the_guest": 10}}, "0": {"no_atom_moved_in_this_functional": true, "nearest_atoms_Å": {"Mg": [1.94, 1.97], "Te": [2.04, 3.79]}, "largest_move_of_a_host_atom_Å": 0.85, "the_cell's_moment_μB": 0, "highest_filled_orbital": {"eV": 0.03, "percent_on_the_guest": 10}, "lowest_empty_orbital": {"eV": 2.29, "percent_on_the_guest": 31}}, "-2": {"nearest_atoms_Å": {"Mg": [1.95, 1.95, 1.95], "Cd": [2.44]}, "largest_move_of_a_host_atom_Å": 0.83, "the_cell's_moment_μB": 0, "highest_filled_orbital": {"eV": 0.14, "percent_on_the_guest": 9}, "lowest_empty_orbital": {"eV": 3.26, "percent_on_the_guest": 1}}}}, "HSE06": {"moments_and_shares": "Hirshfeld's and Voronoi's, in our DFT code", "by_charge": {"+1": {"nearest_atoms_Å": {"Te": [1.96, 3.9], "Mg": [1.98, 2.0]}, "largest_move_of_a_host_atom_Å": 0.95, "the_cell's_moment_μB": 1, "moment_on_the_guest_μB": 0.07, "highest_filled_orbital": {"eV": -0.28, "percent_on_the_guest": 2}, "lowest_empty_orbital": {"eV": 0.62, "percent_on_the_guest": 8}}, "0": {"nearest_atoms_Å": {"Mg": [1.94, 1.97], "Te": [2.03, 3.8]}, "largest_move_of_a_host_atom_Å": 0.83, "the_cell's_moment_μB": 0, "highest_filled_orbital": {"eV": -0.04, "percent_on_the_guest": 6}, "lowest_empty_orbital": {"eV": 2.92, "percent_on_the_guest": 20}}, "-2": {"no_atom_moved_in_this_functional": true, "nearest_atoms_Å": {"Mg": [1.95, 1.95, 1.95], "Cd": [2.44]}, "largest_move_of_a_host_atom_Å": 0.83, "the_cell's_moment_μB": 0, "highest_filled_orbital": {"eV": 0.11, "percent_on_the_guest": 2}, "lowest_empty_orbital": {"eV": 3.71, "percent_on_the_guest": 1}}}}, "DD-RSH-CAM": {"moments_and_shares": "Hirshfeld's and Voronoi's, in our DFT code", "by_charge": {"+1": {"nearest_atoms_Å": {"Te": [1.92, 3.89], "Mg": [1.97, 1.98]}, "largest_move_of_a_host_atom_Å": 0.92, "the_cell's_moment_μB": 1, "moment_on_the_guest_μB": 0.07, "highest_filled_orbital": {"eV": -0.29, "percent_on_the_guest": 1}, "lowest_empty_orbital": {"eV": 1.16, "percent_on_the_guest": 7}}, "0": {"nearest_atoms_Å": {"Mg": [1.92, 1.96], "Te": [1.97, 3.8]}, "largest_move_of_a_host_atom_Å": 0.79, "the_cell's_moment_μB": 0, "highest_filled_orbital": {"eV": -0.04, "percent_on_the_guest": 5}, "lowest_empty_orbital": {"eV": 3.6, "percent_on_the_guest": 17}}, "-2": {"nearest_atoms_Å": {"Mg": [1.92, 1.92, 1.92], "Cd": [2.39]}, "largest_move_of_a_host_atom_Å": 0.86, "the_cell's_moment_μB": 0, "highest_filled_orbital": {"eV": 0.11, "percent_on_the_guest": 1}, "lowest_empty_orbital": {"eV": 4.34, "percent_on_the_guest": 0}}}}}, "structure": {"host": {"relaxed_in": "r²SCAN+rVV10", "relaxed_by": "our DFT code", "cell": {"a": 6.458}, "sites": [["Mg", "3c", 0, 0.5, 0.5], ["Cd", "1a", 0, 0, 0], ["Te", "4e", 0.2529, 0.2529, 0.2529]], "starting_structure": "an ordered model of a disordered alloy, made by putting other elements into a structure from the Materials Project or the Crystallography Open Database and relaxing it with the learned potential PET-OMat"}, "defect_in_r²SCAN+rVV10": {"supercell_vectors_Å": [[6.458, -6.458, 6.458], [6.458, -6.458, -6.458], [6.458, 12.917, 0.0]], "the_16_nearest_atoms_from_the_guest_by_charge_Å": {"+1": [["Mg", -1.29, 0.64, 1.35], ["Mg", 1.26, 0.79, -1.31], ["Te", 0.4, -1.95, -0.09], ["Te", 3.19, 2.21, 0.08], ["Te", -3.21, 2.19, 0.07], ["Te", 0.0, 2.2, 3.25], ["Te", -0.09, 2.22, -3.24], ["Cd", -1.69, -3.08, -1.87], ["Mg", 1.94, -2.97, 2.08], ["Te", 2.96, -0.95, -2.99], ["Te", -2.95, -1.06, 3.01], ["Cd", -1.63, 3.87, -1.55], ["Mg", 1.64, 3.84, 1.72], ["Te", -3.18, -1.1, -3.16], ["Te", 3.22, -0.91, 3.29], ["Mg", -4.77, 0.43, -1.44]], "0": [["Mg", 1.32, -1.34, 0.47], ["Mg", -1.36, 1.34, 0.48], ["Te", -0.27, 0.31, -2.0], ["Te", 0.03, 3.21, 2.0], ["Te", 3.23, -0.01, 2.02], ["Te", 0.02, -3.28, 1.99], ["Te", -3.28, 0.0, 2.0], ["Mg", 1.85, 1.75, -3.12], ["Cd", -1.77, -1.82, -3.13], ["Mg", 1.63, 1.62, 3.61], ["Cd", -1.66, -1.67, 3.59], ["Te", 2.98, -3.05, -1.18], ["Te", -3.16, 3.07, -1.1], ["Te", 3.22, 3.19, -1.22], ["Te", -3.26, -3.26, -1.24], ["Mg", 4.83, 1.55, 0.38]], "-2": [["Mg", 1.18, 1.08, 1.11], ["Mg", -1.07, -1.19, 1.11], ["Mg", -1.11, 1.09, -1.18], ["Cd", 1.43, -1.42, -1.38], ["Te", 0.02, 3.38, 0.0], ["Te", -3.4, -0.07, -0.01], ["Te", 0.08, -0.09, 3.42], ["Te", 0.06, -0.07, -3.47], ["Te", 0.09, -3.5, 0.01], ["Te", 3.5, -0.07, 0.01], ["Te", -2.96, 2.94, -3.14], ["Te", 3.16, 3.0, 2.98], ["Te", -3.0, -3.17, 2.99], ["Mg", -1.59, 1.6, 4.81], ["Mg", -4.8, 1.6, 1.66], ["Mg", -1.6, 4.82, 1.67]]}}}, "notes": {"on all the methods": ["Charges from +2 to −2 were calculated, in a supercell of 48 atoms whose images lie 11.2 Å apart. There, at one mean-value k-point, away from Γ, VASP relaxed 129 defect structures with PBEsol, and then, with r²SCAN+rVV10, the best at each charge that the defect held. A relaxation stops, often at its first step in the second functional, once it is predicted to gain under 4 meV more in the first or 8 meV in the second (16 after its first step), and that gain is counted. One that runs out of steps may have up to 50 meV left. The size correction (after Kumagai and Oba) uses a static permittivity of 7.9. Of the structures in PBEsol, 88 began from random places, at charges of +2, +1, 0, −1 and −2. An earlier best structure at each such charge was also relaxed further in PBEsol, towards a tolerance of 0.2 meV. Where PBEsol left other forms near the best there, the lowest few were relaxed in r²SCAN+rVV10 too. Last, seven in PBEsol began from the best structure of a nearby charge. That stage found no clearly lower state that is counted. Since the first supercell's size can decide between close structures, two more of them, at a charge of 0, were relaxed in r²SCAN+rVV10 in a larger one too. No clearly lower state came of that.", "Only its likeliest places and some random ones were calculated, so a lower one may have been missed.", "A guest that takes a host atom's site, and leaves that atom between the others, can count as this defect too, but the search often misses such forms. The values aren't compared with those of the two as separate defects, which may cost less.", "Only the nearest neighbours are listed, so longer bonds may be left out.", "Every value leaves out spin–orbit coupling, which in r²SCAN+rVV10 narrows the host's gap by 0.26 eV (11%).", "The host was relaxed with its symmetry kept. On a coarser k-mesh that both codes took, VASP's gap with the supercell's PAW files differs from our DFT code's in HSE06 by −0.081 eV (−3.0%), and in DD-RSH-CAM by −0.085 eV (−2.5%). The conduction-band bottom is set by our DFT code's gap, so depths below it from VASP's cells would change by as much against VASP's own.", "DD-RSH-CAM's share of exact exchange comes from the electronic permittivity in r²SCAN, and wasn't made self-consistent. Fitted to the screening in the random-phase approximation on r²SCAN's bands, its inverse range is 1.11 Å⁻¹.", "The search can still miss a lower structure. In 91 settled defects of a random sample, twelve further random starting structures at each charge that they held lowered the least energy at some Fermi level by over 0.1 eV in 11, in r²SCAN's first supercell. The median of those falls was 0.4 eV (17% of the gap), and the largest 1.9 eV. Counting unstable charges too, 27 of 424 states fell by over 0.1 eV. This record's search had one more round than was tested there, and how often that still misses a structure wasn't measured.", "To scale any error here, 0.1 eV is 3.6% of this crystal's gap in HSE06. The tests and other runs of ours that the methods' notes cite mostly used earlier builds of the programs."], "on r²SCAN+rVV10": ["Aligned by the mean electrostatic potential, HSE06's valence-band top lies 0.29 eV below r²SCAN+rVV10's, and its conduction-band bottom 0.06 eV above r²SCAN+rVV10's, whose gap is 2.40 eV with the supercell's settings. Unless it is said below, a deep level stays put while those edges move, so its depth changes by that edge's shift.", "With r²SCAN+rVV10, VASP also relaxed the states that are stable or nearly so in a larger supercell, of 96 atoms whose images lie 15.8 Å apart, and corrected them likewise. That changed their energies by −0.03 eV at +1, +0.03 eV at 0, −0.03 eV at −1, +0.06 eV at −1 with the hole trapped and +0.04 eV at −2. The results include those changes, while the structures and the relaxation that follows a capture are the first cell's. Any other charge takes the change of the nearest one that was repeated without a trapped carrier. Counting from the valence-band top, the first cell alone gave (+1/0) at 0.22 eV; (0/−2) at 1.32 eV.", "The level (0/−2) takes more than one electron at once (negative U), and there the charge −1 lies 0.20 eV higher with its hole self-trapped (and its self-interaction taken out).", "At a charge of −2, it has 3 Mg at 1.95 Å, and 3 Mg atoms have moved 0.8 Å towards it. At a charge of 0, it has 2 Mg at 1.94 to 1.97 Å and 1 Te at 2.04 Å, and one Te atom has moved 0.9 Å away from it. At a charge of +1, with one unpaired electron and 51% of the atoms' spin on one Te, it has 2 Mg at 1.98 Å and 1 Te at 1.99 Å, and one Te atom has moved 1.0 Å away from it.", "These energies put the crystal 1 meV per atom above its competing phases of other formulas, which is within the functional's error, so it is taken as level with them, which narrows the chemical potentials' range or fixes them. From its element at 0 K, whatever else that would form, it costs 4.09 eV less.", "The following capture's numbers are only for information, and aren't settled, since one of its two states is never stable. At a charge of −1 the defect can capture an electron from the conduction-band bottom, which frees 1.63 eV. The atoms then move, by 9.6 amu^½ Å in mass-weighted distance, and give 1.08 eV to phonons, so the emission peaks at 0.55 eV. Of that relaxation, 0.16 eV is the correction for the cell's size, mostly for the ions' polarisation beyond it. The motion and its forces are only those within the cell. By the forces that set off that motion, the phonons' mean energy is 33 meV, and so the Huang–Rhys factor is 32. That makes the band 0.45 eV wide at half its height in the cold, and 0.59 eV at 300 K. The two states' parabolas cross 0.07 eV up, which is the classical barrier to capture without light. Any error in HSE06's gap passes into these energies. This capture is at the level (−1/−2), 1.12 eV above the valence-band top and 1.63 eV below the conduction-band bottom. That isn't among the levels above, since the state at a charge of −1 misses being stable by 0.20 eV where it comes nearest. In that state the hole traps itself. 40% of its orbital is on one O, with 40% on one Te nearby. The O's 3 bonds to Mg, of 1.95 Å, lengthen by between 0.01 and 0.07 Å, and its bond to Cd, of 2.44 Å, lengthens by 1.13 Å. The O moves 0.67 Å relative to those neighbours. Of the atoms that hold it, one O and one Te close from 3.42 to 2.78 Å.", "With the Fermi level at the valence-band top, the formation energy is 4.39 eV at a charge of −1. By these runs that charge is never stable.", "O₂ is taken as no richer than at 1000 K and 1 bar, and all else is at 0 K.", "The level (+1/0) lies inside r²SCAN's own valence band, and would leave the gap if it moved with that edge to HSE06's. HSE06 often makes so wide a gap too narrow, by a few tenths of an eV or, in the widest, by over 2 eV, so levels may lie further from one edge or both than is given, and one just inside the true gap may be missed. The edges' error also passes into the formation energies of charged states, and of those with a shallow or localised carrier.", "The chemical potentials rest on energies at 0 K in r²SCAN+rVV10, by our DFT code, of the elements, the host and any competing phases, each relaxed within its symmetry and searched for lower magnetic states in small cells. Those phases were picked from lists of known and predicted crystals by earlier calculations and learned potentials' estimates, so one may have been missed. Unmeasured cells that seem to be only the host with a little of the guest weren't counted."], "on HSE06": ["Our DFT code then relaxed the perfect cell and six of the defect's structures in HSE06, on the same lattice but without dispersion forces. The perfect cell's atoms hardly moved. The valence-band top and the gap of 2.75 eV are HSE06's by our DFT code for the crystal's own cell, whose atoms were relaxed likewise, but on a k-mesh and with its symmetry kept. That hardly changed the gap.", "At each structure's end our DFT code searched for a lower electronic state, with the net spin free. The atoms were held in that search, so it can miss a state that is lower only once they have moved. For the states that count it found none more than 0.03 eV lower.", "With r²SCAN+rVV10, VASP also relaxed the states that are stable or nearly so in a larger supercell, of 96 atoms whose images lie 15.8 Å apart, and corrected them likewise. That changed their energies by −0.03 eV at +1, +0.03 eV at 0, +0.06 eV at −1 and +0.04 eV at −2. HSE06 wasn't run in that cell, and its energies at those charges are given the same changes. Any other charge takes the change of the nearest one that was repeated without a trapped carrier. Where its own hole is spread and not trapped, that state takes the change of the one without it.", "As the Fermi level rises through the gap, the defect's charge goes from +1 to 0, then −2. (+1/0) lies 0.17 eV above the valence-band top and 2.59 eV below the conduction-band bottom. (0/−2) lies 1.40 eV above the valence-band top and 1.36 eV below the conduction-band bottom. It takes more than one electron at once (negative U), and there the charge −1 lies 0.61 eV higher.", "Counting from the valence-band top, the study from r²SCAN+rVV10's energies, in the same gap, has (+1/0) at 0.27 eV; (0/−2) at 1.32 eV.", "At a charge of −2, it has 3 Mg at 1.95 Å, and 3 Mg atoms have moved 0.8 Å towards it. At a charge of 0, it has 2 Mg at 1.94 to 1.97 Å and 1 Te at 2.03 Å, and one Te atom has moved 0.8 Å away from it. At a charge of +1, with one unpaired electron and 59% of the atoms' spin on one Te, it has 1 Te at 1.96 Å and 2 Mg at 1.99 Å, and one Te atom has moved 0.9 Å away from it.", "The defect's own relaxation in HSE06 gained 0.06 eV at +2, 0.04 eV at +1, 0.02 eV at 0, 0.01 eV at −1 and 0.00 eV at −2.", "At a charge of +1 the defect can capture an electron from the conduction-band bottom, which frees 2.59 eV. The atoms then move, by 6.1 amu^½ Å in mass-weighted distance, and give 0.47 eV to phonons, so the emission peaks at 2.12 eV. Of that relaxation, 0.09 eV is the correction for the cell's size, mostly for the ions' polarisation beyond it. The motion and its forces are only those within the cell. By the forces that set off that motion, the phonons' mean energy is 36 meV. That makes the band 0.31 eV wide at half its height in the cold, and 0.39 eV at 300 K. The two states' parabolas cross 2.4 eV up, which is the classical barrier to capture without light. Any error in HSE06's gap passes into these energies. Stiff modes rule the phonons' mean energy, and far softer ones the atoms' motion, so that Huang–Rhys factor can't be trusted. This hybrid's light, as it's calculated here, wasn't checked against measurement.", "HSE06 often makes so wide a gap too narrow, by a few tenths of an eV or, in the widest, by over 2 eV, so levels may lie further from one edge or both than is given, and one just inside the true gap may be missed.", "The search can miss holes that are trapped on separate anions, and the hybrid was given a further start for them only where its notes say so, on one choice of atoms. So a state with several holes may lie lower than any here, by some tenths of an eV or more, which would move or add levels on the valence band's side."], "on DD-RSH-CAM": ["Our DFT code then relaxed the perfect cell and six of the defect's structures in DD-RSH-CAM, on the same lattice but without dispersion forces. The perfect cell's atoms moved by up to 0.01 Å, which gained 0.00 eV, and the defect's structures were given the same moves beforehand. The valence-band top and the gap of 3.36 eV are DD-RSH-CAM's by our DFT code for the crystal's own cell, whose atoms were relaxed likewise, but on a k-mesh and with its symmetry kept. That narrowed the gap by 0.01 eV. DD-RSH-CAM's share of exact exchange falls from 100% at short range to 18% at long range, which is the inverse of the crystal's electronic permittivity, and is half way between at 0.4 Å.", "At each structure's end our DFT code searched for a lower electronic state, with the net spin free. The atoms were held in that search, so it can miss a state that is lower only once they have moved. For the states that count it found none more than 0.03 eV lower.", "With r²SCAN+rVV10, VASP also relaxed the states that are stable or nearly so in a larger supercell, of 96 atoms whose images lie 15.8 Å apart, and corrected them likewise. That changed their energies by −0.03 eV at +1, +0.03 eV at 0, +0.06 eV at −1 and +0.04 eV at −2. DD-RSH-CAM wasn't run in that cell, and its energies at those charges are given the same changes. Any other charge takes the change of the nearest one that was repeated without a trapped carrier. Where its own hole is spread and not trapped, that state takes the change of the one without it.", "As the Fermi level rises through the gap, the defect's charge goes from +1 to 0, then −2. (+1/0) lies 0.43 eV above the valence-band top and 2.93 eV below the conduction-band bottom. (0/−2) lies 1.67 eV above the valence-band top and 1.68 eV below the conduction-band bottom. It takes more than one electron at once (negative U), and there the charge −1 lies 0.68 eV higher.", "Counting from the valence-band top, the study from r²SCAN+rVV10's energies, in HSE06's gap of 2.8 eV, has (+1/0) at 0.27 eV; (0/−2) at 1.32 eV. That puts (+1/0) 2.48 eV and (0/−2) 1.43 eV below HSE06's conduction-band bottom.", "At a charge of −2, it has 3 Mg at 1.92 Å, and 3 Mg atoms have moved 0.8 to 0.9 Å towards it. At a charge of 0, it has 2 Mg at 1.92 to 1.96 Å and 1 Te at 1.97 Å, and one Te atom has moved 0.8 Å away from it. At a charge of +1, with one unpaired electron and 61% of the atoms' spin on one Te, it has 1 Te at 1.92 Å and 2 Mg at 1.98 Å, and one Te atom has moved 0.9 Å away from it.", "The defect's own relaxation in DD-RSH-CAM gained 0.10 eV at +2, 0.07 eV at +1, 0.05 eV at 0, 0.02 eV at −1 and 0.03 eV at −2.", "At a charge of +1 the defect can capture an electron from the conduction-band bottom, which frees 2.93 eV. The atoms then move, by 6.1 amu^½ Å in mass-weighted distance, and give 0.50 eV to phonons, so the emission peaks at 2.43 eV. Of that relaxation, 0.09 eV is the correction for the cell's size, mostly for the ions' polarisation beyond it. The motion and its forces are only those within the cell. By the forces that set off that motion, the phonons' mean energy is 41 meV. That makes the band 0.34 eV wide at half its height in the cold, and 0.42 eV at 300 K. The two states' parabolas cross 2.9 eV up, which is the classical barrier to capture without light. Any error in DD-RSH-CAM's gap passes into these energies. Stiff modes rule the phonons' mean energy, and far softer ones the atoms' motion, so that Huang–Rhys factor can't be trusted. This hybrid's light, as it's calculated here, wasn't checked against measurement.", "The search can miss holes that are trapped on separate anions, and the hybrid was given a further start for them only where its notes say so, on one choice of atoms. So a state with several holes may lie lower than any here, by some tenths of an eV or more, which would move or add levels on the valence band's side."]}, "run_times": ["HSE06 single point, with a search for lower states, in our DFT code, 2 runs (48 to 49 atoms): 206 to 601 s each on 8 vCPUs (AMD EPYC, Intel Xeon).", "HSE06 relaxation, with a search for lower states, in our DFT code, 8 runs (48 to 49 atoms): 244 to 3,271 s each on 8 vCPUs (AMD EPYC, Intel Xeon).", "HSE06 band edges of the host in our DFT code, 2 runs (8 atoms): 17 to 38 s each on 16 vCPUs (AMD EPYC, Intel Xeon).", "HSE06 relaxation of the host's own cell in our DFT code (8 atoms): 12 s on 8 vCPUs (Intel Xeon).", "DD-RSH-CAM single point, with a search for lower states, in our DFT code, 2 runs (48 to 49 atoms): 499 to 913 s each on 8 vCPUs (Intel Xeon).", "DD-RSH-CAM relaxation, with a search for lower states, in our DFT code, 8 runs (48 to 49 atoms): 659 to 4,487 s each on 8 vCPUs (AMD EPYC, Intel Xeon).", "DD-RSH-CAM band edges of the host in our DFT code, 2 runs (8 atoms): 24 to 75 s each on 16 vCPUs (AMD EPYC, Intel Xeon).", "DD-RSH-CAM relaxation of the host's own cell in our DFT code (8 atoms): 51 s on 8 vCPUs (Intel Xeon).", "HSE06 single point of a reference in our DFT code (2 atoms): 10 s on 8 vCPUs (AMD EPYC).", "r²SCAN+rVV10 single point, with a search for lower states, in our DFT code, 4 runs (48 to 49 atoms): 101 to 306 s each on 8 vCPUs (Intel Xeon).", "r²SCAN+rVV10 single point of a reference in our DFT code (2 atoms): 19 s on 8 vCPUs (AMD EPYC).", "G₀W₀ of the host in our DFT code (8 atoms): 13 s on 16 vCPUs (AMD EPYC).", "G₀W₀ of a doped supercell in our DFT code (49 atoms): 412 s on 16 vCPUs (Intel Xeon)."]}